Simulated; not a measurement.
{"formula": "CaGe2O5", "space_group": "C2/c", "property": "Seebeck coefficient against doping and temperature", "of": {"carriers": "electrons"}, "method": {"name": "Boltzmann equation at a constant relaxation time, on HSE06's bands with spin–orbit coupling, as our own script fitted them to its levels and r²SCAN's", "program": "The DFT code and BoltzTraP2 26.3.1"}, "notes": ["BoltzTraP2 interpolated the bands from 253 k-points that symmetry leaves distinct, and misses further points near the edges by about 1 meV.", "Each mass is that of one parabolic band with as many electrons and the same conductivity or Seebeck coefficient.", "The values without an axis are for grains of all orientations side by side. In so low a symmetry the axes are the conductivity's principal ones, which are found anew at each doping and temperature.", "While one sign of carrier conducts, the coefficient depends on how the relaxation time changes with energy, and not on its length. The second set of values has scattering in proportion to the density of states, which in doped crystals missed measurements by more, nearly always falling short, and sometimes had the wrong sign.", "The highest power factor is sought among the dopings of 10¹⁷ to 10²¹ per cm³ that give the coefficient the carriers' own sign, and leave the Fermi level within 0.5 eV of the gap.", "Doping only moves the Fermi level in the static crystal's bands, which is crude at 10²¹ per cm³. Phonon drag and polarons are left out, and whether the crystal can be so doped or so heated isn't calculated.", "The remaining notes are on the crystal's structure and ground state.", "A measured crystal that otherwise matches it is reported with a distortion to a lower symmetry, which the calculated one lacks.", "The gap in r²SCAN is typically 20 to 30% too narrow, by our tests."], "caution": "Some of these results are doubtful; see the notes after them.", "structure": {"cell": {"a": 6.558, "b": 8.786, "c": 6.887, "beta": 113.21}, "sites": [["Ca", "4e", 0, 0.3291, 0.25], ["Ge", "4a", 0, 0, 0], ["Ge", "4e", 0, 0.685, 0.25], ["O", "4e", 0, 0.0689, 0.25], ["O", "8f", 0.1055, 0.202, 0.6017], ["O", "8f", 0.1934, 0.44, 0.9267]], "relaxed_in": "r²SCAN", "starting_structure": "a calculated one from the Materials Project"}, "values": {"net_doping_per_cm3": [1e+18, 1e+19, 1e+20, 1e+21], "seebeck_coefficient_microvolt_per_K": {"300 K": [-360, -174, -50, null], "600 K": [-450, -256, -95, null], "900 K": [-504, -308, -132, null]}, "seebeck_coefficient_with_scattering_by_density_of_states_microvolt_per_K": {"300 K": [-311, -134, -30, null], "600 K": [-401, -210, -62, null], "900 K": [-453, -258, -91, null]}, "seebeck_coefficient_by_axis_microvolt_per_K": {"best conducting": {"300 K": [-360, -174, -50, null], "600 K": [-450, -257, -96, null], "900 K": [-504, -308, -133, null]}, "second": {"300 K": [-360, -174, -50, null], "600 K": [-450, -256, -95, null], "900 K": [-504, -308, -132, null]}, "third": {"300 K": [-360, -174, -50, null], "600 K": [-450, -256, -95, null], "900 K": [-503, -307, -132, null]}}, "conductivity_over_relaxation_time_1e18_per_ohm_m_s": {"300 K": [0.078, 0.78, 7.3, null], "600 K": [0.076, 0.75, 7.1, null], "900 K": [0.074, 0.73, 7.0, null]}, "conductivity_over_relaxation_time_by_axis_1e18_per_ohm_m_s": {"best conducting": {"300 K": [0.081, 0.8, 7.5, null], "600 K": [0.079, 0.78, 7.4, null], "900 K": [0.076, 0.76, 7.3, null]}, "second": {"300 K": [0.08, 0.79, 7.4, null], "600 K": [0.078, 0.77, 7.3, null], "900 K": [0.075, 0.75, 7.2, null]}, "third": {"300 K": [0.074, 0.73, 6.8, null], "600 K": [0.071, 0.71, 6.7, null], "900 K": [0.069, 0.69, 6.5, null]}}, "fermi_level_above_the_conduction_band_bottom_eV": {"300 K": [-0.04, 0.03, 0.21, null], "600 K": [-0.14, -0.01, 0.2, null], "900 K": [-0.26, -0.07, 0.18, null]}, "conductivity_mass_in_electron_masses": {"300 K": [0.36, 0.36, 0.39, null], "600 K": [0.37, 0.37, 0.39, null], "900 K": [0.38, 0.39, 0.4, null]}, "seebeck_mass_in_electron_masses": {"300 K": [0.35, 0.35, 0.36, null], "600 K": [0.36, 0.36, 0.37, null], "900 K": [0.36, 0.36, 0.37, null]}, "highest_power_factor_over_relaxation_time_1e10_W_per_m_K2_s": {"300 K": 2.5, "600 K": 6.8, "900 K": 12}, "doping_at_that_power_factor_per_cm3": {"300 K": 2e+19, "600 K": 5e+19, "900 K": 1e+20}, "seebeck_coefficient_at_that_power_factor_microvolt_per_K": {"300 K": -129, "600 K": -131, "900 K": -135}, "gap_of_these_bands_eV": 4.63}, "ground_state": {"method": "r²SCAN", "program": "dft", "energy_above_hull_meV_per_atom": 0, "magnetic_order": "none"}, "notes_on_the_results": {"notes": ["The bands are r²SCAN's, corrected by a fit to HSE06's own levels at 40 k-points. Near the edges the fit misses a point that is left out of it by about 2 meV, on average.", "The bands have a gap of 4.63 eV, against a gap of 3.47 eV in r²SCAN with spin–orbit coupling.", "Within 0.3 eV of their bottom, the conduction bands have minima at Γ (one valley).", "A null Seebeck coefficient at one doping is where the Fermi level would lie over 0.5 eV beyond the gap, which wasn't calculated."], "on_the_method": {"known_error": "In our only tests with gaps over 1 eV in r²SCAN, on three oxides and TiCoSb, whose gaps reach 2.2 eV, it fell short of all 14 measured coefficients, typically by a third."}}, "run_times": {"this_property": ["r²SCAN+SOC single point with band energies, 6 runs (16 atoms, 48 k-points): from 10 s (bands at 11 k-points) to 29 s (bands at 81 k-points) on 16 vCPUs (AMD EPYC), summing to 2.1 min.", "Gaussian-process model of a hybrid's correction to the bands, 3 runs: 1 s each on 4 vCPUs (AMD EPYC), summing to 3 s.", "HSE06+SOC single point with band energies, 2 runs (16 atoms, 3×3×3 k-mesh, light settings): 78 s (bands at 12 k-points) and 5.8 min (bands at 18 k-points) on 16 vCPUs.", "BoltzTraP2, band interpolation and Boltzmann transport (16 atoms, 8 bands, 253 irreducible k-points): 6 s on 4 vCPUs (AMD EPYC).", "BoltzTraP2, band interpolation and search for valleys (16 atoms, 8 bands, 253 irreducible k-points): 3 s on 4 vCPUs (AMD EPYC).", "Together these used 2.5 vCPU-hours."]}}